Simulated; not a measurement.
{"property": "formation energy and charge levels of a defect in a 2D semiconductor or insulator", "host": "monolayer MoSSe (Janus 2H)", "formula": "MoSSe", "defect": "an adatom of Na on the Se face", "symbol": "Na_ad", "series": ["Adatoms on the Se face, in monolayer MoSSe, with what is put in changing", "Monolayers with Na as an adatom, with the host changing"], "method": "Plane-wave PAW DFT in our DFT code, on a free-standing monolayer that repeats only in its plane, with no symmetry and no vibrations. r²SCAN+rVV10 made 70 rough relaxations in a cell of 48 sites at one k-point, from different sites, remade bonds, random moves and net spins, and from the lowest neutral shapes among 120 relaxations in a learned potential. The search had no starts from the learned potential PET-MAD. In 3,051 other cases its starts gave a neutral form over 0.1 eV (4% of a typical gap) below the other first starts' in 1.0%, and such a form of another defect in 2.4%. That test covered only neutral states. r²SCAN+rVV10 relaxed the lowest few at each charge in the main cell of 108 sites at Γ, and HSE06, which has no dispersion here, relaxed the lowest few of those, and each charge's shape at the next. r²SCAN+rVV10 also tried HSE06's lowest. rev-vdW-DF2 relaxed only r²SCAN+rVV10's lowest, or failing that HSE06's. Each of these three functionals has its own lattice, which is held. Forces were brought under 0.025 eV/Å. The charges from −2 to +2 were tried. The screened hybrid is a single point on HSE06's structure. It is r²SCAN with a share of exact exchange that follows the sheet's calculated screening, from 6% at short range to 100% at long range. Spin–orbit coupling is only in the values that name it, which are single points with any moment along the normal. Each listed charge's lowest state in the main cell was tested by our DFT code's search for lower electronic states. A charged cell is corrected to a lone defect by our own form of the dielectric-slab correction (after Komsa and others, Phys. Rev. X 4, 031044), with r²SCAN+rVV10's static polarisabilities and the far atoms' potentials.", "lab_check_and_known_error": "This kind missed its lab check for levels, sites and ionisation energies, and passed it for the type of doping. The levels were measured by tunnelling in Mo and W dichalcogenides on substrates, while these sheets are free, and are themselves uncertain by 0.1 to 0.35 eV. With spin–orbit shifts added, HSE06's one-electron levels missed 21 measured depths by 0.30 eV on average (14% of the gap, against a mark of 10%), mostly by being shallower, and ordered 87% of clearly different pairs rightly. Its charge transition levels missed 12 by 0.29 eV (15%), the screened hybrid's by 0.27 (14%), and both ordered only 55% rightly. HSE06 had the measured type of doping in 24 of 26 cases, and the site, shape or spin in 10 of 14, some of them measured on thicker crystals, and two hosts' ionisation energies missed by 3% on average. Before doubtful measurements were set aside those were 25 of 29, 10 of 15 and, for three hosts, 6%. No formation energy was checked against a measurement. In r²SCAN+rVV10, and mostly in Mo and W dichalcogenides, a cell about twice as large moved formation energies and levels by 0.02 eV on average (under 1% of the mean energy or gap), though a shallow carrier's can move by 0.2. In that functional VASP repeated 49 formation energies to 0.02 eV on average (0.7% of their mean size), and 99 levels to under 0.01 eV (0.3% of the gap). In 59 cases from across this kind, a search with three times the starts found an HSE06 state that was over 0.1 eV lower (4% of a typical gap) at 10 of 195 charges, by up to 0.85 eV, though at none in a Mo or W dichalcogenide.", "definitions": "A defect counts as named while its guests stay near their sites and no other atom leaves its own by most of a bond. Other defects of the same atoms, such as swaps, weren't searched in full. Charge transition levels are thermodynamic, between the lowest shapes and spins found at each charge, and include the weakly screened energy of charging a sheet in vacuum. Of the band gaps, only the screened hybrid's and G₀W₀'s have that energy too, so a level just beyond another method's edge (a negative depth) can be inside a free sheet's gap. The screened hybrid's depths can be a few tenths of an eV too large, as its gap is mostly wider than G₀W₀'s and lacks spin–orbit coupling. A substrate or a dielectric would narrow the gap, and make donors and acceptors shallower. A carrier spreads over the cell if its mean weight on the outer half of the atoms is over 60% of that on all. A charge that is only such a carrier isn't counted, and a method that doesn't hold a charge has no value for its levels. A defect that is positive at mid-gap acts as a donor, and one that is negative as an acceptor, while a neutral one may still be a deep trap. There two charges are given where a level lies within 0.1 eV, and a neutral defect's spread carrier counts as given up. The screening length is 2π times the in-plane polarisability. One-electron levels are Kohn–Sham eigenvalues above that method's valence band, aligned by the far atoms with no charge correction. They're among the ten bands on either side of the last filled one, less those that spread over the cell. Without spin or spin–orbit coupling each holds two electrons. HSE06's solid reservoirs have r²SCAN+rVV10's cells, which are scaled to its own minimum unless they hold layers, chains or molecules. In a limit that is rich in one of the host's elements, the monolayer sets the other's, and no further compound is considered. A method in which the monolayer is unstable against its elements has no such limits. Heights count from the bent sheet, and nearest atoms are in Å from the defect's middle, with z along the normal. Moments are Hirshfeld's. A small v is a vacancy.", "notes": ["At the charge +2, r²SCAN+rVV10 didn't hold a further hole at the defect.", "At the charge -1, r²SCAN+rVV10 didn't hold a further electron at the defect.", "At the charge -2, r²SCAN+rVV10 didn't hold a further electron at the defect."], "host_values": {"vacuum": "Energies count from the mean of the two faces' vacuum levels. In HSE06 that of the S face, at positive z, lies 0.78 eV above the Se face's.", "lattice_constants_Å": {"HSE06": [3.215], "r²SCAN+rVV10": [3.237], "rev-vdW-DF2": [3.236]}, "bonds_in_HSE06_Å": {"Mo–S": [2.4], "Mo–Se": [2.5]}, "band_gap_eV": {"HSE06": 2.1, "screened hybrid": 2.59, "r²SCAN+rVV10": 1.67, "rev-vdW-DF2": 1.61, "r²SCAN+rVV10 with spin–orbit coupling": 1.6, "G₀W₀ from r²SCAN, on HSE06's structure": 2.33}, "valence_band_from_the_vacuum_eV": {"HSE06": -6.07, "screened hybrid": -6.33, "r²SCAN+rVV10": -5.88, "rev-vdW-DF2": -5.86, "r²SCAN+rVV10 with spin–orbit coupling": -5.82}, "static_screening_length_in_r²SCAN+rVV10_Å": 46.3, "formation_energy_eV_per_formula_unit": {"HSE06": -2.58, "r²SCAN+rVV10": -2.38, "rev-vdW-DF2": -2.23}}, "formation_energy_when_neutral_eV": {"caution": "Some of these results are doubtful; see the notes after them.", "from bcc Na": {"HSE06": 0.31, "r²SCAN+rVV10": 0.04, "rev-vdW-DF2": 0.14}, "notes_on_the_results": {"caution": ["In r²SCAN+rVV10 a carrier spreads over the cell, unlike in HSE06."]}}, "energy_released_as_the_free_neutral_atom_joins_the_sheet_eV": {"HSE06": 0.74, "r²SCAN+rVV10": 1.09, "rev-vdW-DF2": 0.88}, "charge_with_the_Fermi_level_at_mid_gap": {"HSE06": "+1", "screened hybrid": "+1", "r²SCAN+rVV10": "+1", "rev-vdW-DF2": "+1"}, "charges_stable_within_the_gap": {"HSE06": [1, 0], "screened hybrid": [1, 0]}, "charge_transition_levels": [{"transition": "(+1/0)", "caution": "Some of these results are doubtful; see the notes after them.", "from_the_vacuum_eV": {"HSE06": -4.46, "screened hybrid": -4.47, "r²SCAN+rVV10": -4.59, "rev-vdW-DF2": -4.71, "r²SCAN+rVV10 with spin–orbit coupling": -4.59}, "above_the_valence_band_eV": {"HSE06": 1.61, "screened hybrid": 1.87, "r²SCAN+rVV10": 1.29, "rev-vdW-DF2": 1.15, "r²SCAN+rVV10 with spin–orbit coupling": 1.23}, "below_the_conduction_band_eV": {"HSE06": 0.5, "screened hybrid": 0.72, "r²SCAN+rVV10": 0.37, "rev-vdW-DF2": 0.46, "r²SCAN+rVV10 with spin–orbit coupling": 0.37}, "notes_on_the_results": {"caution": ["In r²SCAN+rVV10 and r²SCAN+rVV10 with spin–orbit coupling a carrier spreads over the cell, unlike in HSE06."]}}], "agreement_of_the_methods": "HSE06, r²SCAN+rVV10 and rev-vdW-DF2 agree on the sign of the formation energy from the elements, and span 0.27 eV, or 87% of the largest. HSE06, screened hybrid, r²SCAN+rVV10 and rev-vdW-DF2 agree on its charge at mid-gap. From the vacuum, the 4 functionals' (+1/0) levels span 0.25 eV, or 12% of HSE06's gap.", "states": [{"charge": 1, "method": "HSE06", "net_spin_μB": 0, "structure": "One Na lies 2.27 Å beyond the sheet's outer plane of atoms, in line with a site of Mo along the normal, with 3 Se at 2.95 Å.", "Bader_charges_e": ["Na +0.91"], "one_electron_levels_in_the_gap_eV": {"HSE06": [], "r²SCAN+rVV10 with spin–orbit coupling": []}, "charge_correction_eV": 1.0, "nearest_atoms": ["Na 0.00 0.00 -3.88", "Se 0.00 1.87 -1.61", "Se -1.62 -0.94 -1.61", "Se 1.62 -0.94 -1.61", "Mo 0.00 0.00 0.06"], "next_states_found": [{"higher_by_eV": {"HSE06": 0.03}, "net_spin_μB": 0, "structure": "One Na lies 2.31 Å beyond the sheet's outer plane of atoms, in a hollow, with 3 Se at 2.97 Å."}]}, {"charge": 0, "method": "HSE06", "net_spin_μB": 1, "structure": "One Na lies 2.20 Å beyond the sheet's outer plane of atoms, in line with a site of Mo along the normal, with 3 Se at 2.90 Å.", "largest_moments_μB": ["Mo 0.45", "Na 0.05"], "Bader_charges_e": ["Na +0.86"], "one_electron_levels_in_the_gap_eV": {"HSE06": ["1.73: up, filled, 69% on Mo, 15% on Se, 11% on S, 6% on Na"], "r²SCAN+rVV10 with spin–orbit coupling": []}, "nearest_atoms": ["Na 0.00 0.00 -3.81", "Se 0.00 1.87 -1.60", "Se 1.62 -0.94 -1.60", "Se -1.62 -0.94 -1.60", "Mo 0.00 0.00 0.09"], "next_states_found": [{"higher_by_eV": {"HSE06": 0.09}, "net_spin_μB": 1, "structure": "One Na lies 2.18 Å beyond the sheet's outer plane of atoms, in a hollow, with 3 Se at 2.88 Å."}]}], "lowest_neutral_shapes_of_the_search": [{"method": "r²SCAN+rVV10, roughly, in the small cell", "above_the_lowest_eV": 0.0, "net_spin_μB": 1, "structure": "One Na lies 2.15 Å beyond the sheet's outer plane of atoms, in line with a site of Mo along the normal, with 3 Se at 2.86 Å and 1 Mo at 3.84 Å."}, {"method": "r²SCAN+rVV10, roughly, in the small cell", "above_the_lowest_eV": 0.05, "net_spin_μB": 1, "structure": "One Na lies 2.25 Å beyond the sheet's outer plane of atoms, in a hollow, with 3 Se at 2.91 Å."}], "run_times": ["r²SCAN+rVV10 single point in our DFT code (48 atoms): 18 s on 4 vCPUs (AMD EPYC).", "r²SCAN+rVV10 rough relaxations of the search, up to eight in turn, in our DFT code, 14 runs (49 atoms): 164 to 10,735 s each on 4 vCPUs (AMD EPYC 9755).", "relaxations with a learned potential, and not DFT (49 atoms): 5 s on one shared H100.", "r²SCAN+rVV10 single point in our DFT code, 4 runs (108 to 109 atoms): 32 to 139 s each on 16 vCPUs (AMD EPYC, AMD EPYC 9755).", "r²SCAN+rVV10 relaxation in our DFT code, 12 runs (109 atoms): 87 to 1,407 s each on 16 vCPUs (AMD EPYC 9755).", "HSE06 single point in our DFT code (108 atoms): 18 s on one H200.", "HSE06 relaxation in our DFT code, 4 runs (109 atoms): 12 to 29 s each on one H100.", "HSE06 search for a lower electronic state in our DFT code, 4 runs (109 atoms): 39 to 65 s each on one H100.", "r²SCAN+rVV10 search for a lower electronic state in our DFT code, 4 runs (109 atoms): 526 to 1,427 s each on 16 vCPUs (AMD EPYC 9755).", "screened hybrid single point in our DFT code (108 atoms): 24 s on one H200.", "screened hybrid single point with a search for a lower electronic state in our DFT code, 2 runs (109 atoms): 34 to 103 s each on one H100.", "rev-vdW-DF2 single point in our DFT code (108 atoms): 30 s on 16 vCPUs (AMD EPYC).", "rev-vdW-DF2 relaxation with a search for a lower electronic state in our DFT code, 2 runs (109 atoms): 98 to 338 s each on 16 vCPUs (AMD EPYC 9755).", "r²SCAN+rVV10 spin–orbit single point in our DFT code (108 atoms): 14 s on one H200.", "r²SCAN+rVV10 spin–orbit single point with a search for a lower electronic state in our DFT code, 2 runs (109 atoms): 18 to 50 s each on one H100."]}